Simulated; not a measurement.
{"property": "XPS core-level shifts at a defect", "host": "SiGe, ordered as zinc blende (the real alloy is random)", "formula": "SiGe", "space_group": "F-43m", "defect": "an interstitial O", "symbol": "O_i(0)", "charge": 0, "series": ["Core-level shifts of the host's atoms around an interstitial guest in SiGe, ordered as zinc blende (the real alloy is random)"], "method": "Every value is calculated by DFT, and not measured, in the plane-wave PAW program VASP 6.6.1. The cell has 216 sites, on a lattice from r²SCAN in our DFT code, with one mean-value k-point, a cutoff of 410 eV, a finer grid for the density than usual and the PAW files Ge_GW, O and Si_GW. The Ge that gets a hole has Ge_d_GW instead, whose d shell is in the valence, both with the hole and without, but not in the relaxation or the table of atoms. The start is the lowest state of this charge in an earlier search of many sites, shapes and spins, in r²SCAN and HSE06. Its relaxation is in the meta-GGA r²SCAN, as a closed shell. That state's bonds, charges and core levels are used to choose at most three atoms, within 5.5 Å of the defect. On that structure, r²SCAN, the screened hybrid HSE06 and the GGA PBEsol give each one's binding energy as the difference of two total energies (ΔSCF), without and with a whole core hole. Its electron leaves the cell, the valence electrons relax, and the atoms and the other core electrons are held. The hole has no spin, and there is no spin–orbit coupling. Such an energy holds a constant of the PAW file, so only its shift is given, from a reference in the same supercell. Our own code aligns each cell with the perfect one by its far atoms' core levels, and takes out the potential of a charged defect's images, as Kumagai and Oba's point charges (Phys. Rev. B 89, 195205) in the crystal's calculated static permittivity. Bader charges are from critic2, with the smooth valence density summed in the whole density's basins, so they can differ from all-electron ones. The warm-ups start from neutral atoms' density, which in a charged cell draws a harmless warning from VASP's mixer (BRMIX).", "definitions": "A positive shift is to a higher binding energy. It's that between two peaks of one sample, with one Fermi level, in the limit of few defects. A defect that moves the Fermi level also moves all the peaks together, which isn't counted. A charged defect's own potential is counted, with no screening by free carriers or by a nearby defect of the other sign. The initial-state part is from the Kohn–Sham core level in the ground state, and the screening part is the rest, which is negative where the electrons screen the hole better than at the reference. The final state is the one that an SCF with a closed shell reached, and there are no satellites, widths or intensities. Few atoms lie beside a dilute defect, so a shift doesn't show that its peak could be seen. A small v is a vacancy.", "lab_check": "This method missed its lab check, whose mark was a mean miss of 25%. On 36 shifts of a host's atom with one or two known bonds changed, r²SCAN's mean miss was 0.63 eV, or 56% of the measured shifts' mean size (59% in HSE06 and 52% in PBEsol). Of the 34 that were measured at 0.3 eV or more, it gave 33 the right sign and 1 almost no shift, but it gave the smaller shift of Si–H in silicon the wrong sign. All are lines of O, C, Si, Ge or As, so no metal's line was checked, and none was measured at a lone defect in a bulk crystal. They are of the same bond at a surface, at an interface or in a film, where its strain, screening and charge differ. Our shift was too large in 13 of the 14 where our defect was charged (mostly O–H), and too small in 15 of the 22 where it was neutral. On 6 shifts between two forms of a guest, mostly in heavily doped or implanted samples, r²SCAN's mean miss was 2.55 eV (89%), with every sign right. Most of that miss is from two shifts in SiO₂ between forms of opposite charge, which it made about 2.5 times too large.", "known_error": "In our tests in r²SCAN, a cell about twice as large moved 35 shifts at 16 charged defects by a mean 0.02 eV (1.5% of their mean size) and at most 0.08, and 12 shifts at 6 neutral ones by a mean 0.04 eV (6%) and at most 0.15, at a deep defect in silicon. A cutoff of 600 eV with harder PAW files for the light elements moved 20 shifts by a mean 0.01 eV (0.7%). Like atoms' core levels in the perfect cells differ by up to 0.04 eV, and mostly by under 0.01, so a shift of under 0.1 eV means little. Searching 61 defects again, with three times the random moves, found a lower state at 7 of their 183 stable charges (4%).", "notes": ["O's own line isn't given, as this defect is the reference for O's other forms in this crystal.", "With one k-point, atoms that should be alike beside a deep defect in silicon can differ in their places and shifts, and the most shifted of them is the one given. This host's narrow gap probably gives it the same error.", "In our tests on a few gas molecules, the frozen core of this PAW file for Si made Si 2p shifts about 10% larger than all-electron ΔSCF's in PySCF with bonds to F or Cl, and about 20% with bonds to O."], "lines": [{"line": "Si 2p", "atom": "Si2", "which": "the Si whose bonds the defect changes most, or one of several such, which is on or near a site of its own, 1.6 Å from the nearest part of the defect", "neighbours_in_r²SCAN": "1 O at 1.61 Å and 3 Ge at 2.37 to 2.38 Å", "against": "the line of Si in the perfect crystal", "shift_eV": {"r²SCAN": 0.36, "HSE06": 0.34, "PBEsol": 0.3}, "agreement_between_methods": "The three methods agree on the sign. They span 0.06 eV, or 18% of their mean size.", "parts_in_r²SCAN_eV": {"initial_state": 0.02, "screening": 0.34}, "alignment_and_images_included_in_r²SCAN_eV": 0.01, "reference_sites_in_r²SCAN": [{"neighbours": "4 Ge at 2.40 Å", "Bader_charge_e": 0.35}]}, {"line": "Ge 2p", "atom": "Ge3", "which": "the Ge whose bonds the defect changes most, or one of several such, which is on or near a site of its own, 1.8 Å from the nearest part of the defect", "neighbours_in_r²SCAN": "1 O at 1.80 Å and 3 Si at 2.37 Å", "against": "the line of Ge in the perfect crystal", "shift_eV": {"r²SCAN": 0.37, "HSE06": 0.37, "PBEsol": 0.33}, "agreement_between_methods": "The three methods agree on the sign. They span 0.04 eV, or 11% of their mean size.", "parts_in_r²SCAN_eV": {"initial_state": 0.13, "screening": 0.24}, "alignment_and_images_included_in_r²SCAN_eV": 0.01, "reference_sites_in_r²SCAN": [{"neighbours": "4 Si at 2.40 Å", "Bader_charge_e": -0.35}]}, {"line": "Ge 2p", "atom": "Ge4", "which": "of the Ge at and around the defect, the one with the largest initial-state shift, which is on or near a site of its own, 2.9 Å from the nearest part of the defect", "neighbours_in_r²SCAN": "4 Si at 2.35 to 2.41 Å and 1 O at 2.88 Å", "against": "the line of Ge in the perfect crystal", "shift_eV": {"r²SCAN": -0.21, "HSE06": -0.21, "PBEsol": -0.18}, "agreement_between_methods": "The three methods agree on the sign. They span 0.03 eV, or 15% of their mean size.", "parts_in_r²SCAN_eV": {"initial_state": -0.18, "screening": -0.03}, "alignment_and_images_included_in_r²SCAN_eV": 0.01, "reference_sites_in_r²SCAN": [{"neighbours": "4 Si at 2.40 Å", "Bader_charge_e": -0.35}]}], "structure_in_r²SCAN": {"shape": "One O lies between the sites, with 1 Si at 1.61 Å and 1 Ge at 1.80 Å. Of the host's other atoms, these have drawn apart: Ge–Si from 2.40 to 3.29 Å.", "largest_force_eV_per_Å": 0.03, "triplet_above_the_closed_shell_at_this_structure_and_k_point_eV": 1.12, "primitive_cell_Å": ["2.7734 -2.7734 0.0000", "-2.7734 0.0000 -2.7734", "2.7734 2.7734 0.0000"], "supercell_matrix": [[3, 6, 3], [3, 0, 3], [3, 0, -3]], "nearest_image_Å": 16.6}, "run_times": ["r²SCAN relaxation in VASP, with core levels and a triplet's single point (217 atoms): 3,457 s on 16 vCPUs (AMD EPYC).", "r²SCAN relaxation of the perfect cell in VASP, with core levels (216 atoms): 697 s on 16 vCPUs (AMD EPYC).", "r²SCAN single point in VASP, and its Bader charges in critic2, 2 runs (216 to 217 atoms): 859 to 1,394 s each on 16 vCPUs (AMD EPYC, Intel Xeon).", "r²SCAN single points without a core hole and with each, in VASP, from a semilocal warm-up, 5 runs (216 to 217 atoms): 925 to 1,883 s each on 16 vCPUs (AMD EPYC, Intel Xeon).", "HSE06 single point without a core hole, in VASP, from a semilocal warm-up, 5 runs (216 to 217 atoms): 1,631 to 3,401 s each on 16 vCPUs (AMD EPYC, Intel Xeon).", "HSE06 single point with a core hole, in VASP, from a semilocal warm-up, 5 runs (216 to 217 atoms): 1,538 to 3,059 s each on 16 vCPUs (AMD EPYC).", "PBEsol single points without a core hole and with each, in VASP, from a semilocal warm-up, 5 runs (216 to 217 atoms): 280 to 822 s each on 16 vCPUs (AMD EPYC, Intel Xeon).", "PBEsol single point without a core hole, in VASP, from a semilocal warm-up (216 atoms): 227 s on 16 vCPUs (Intel Xeon)."]}